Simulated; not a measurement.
{"formula": "BaCr4Sb2O12", "space_group": "I4/m", "property": "Bader charges", "method": {"name": "r²SCAN+U (U = 1 eV on Cr), with Bader's analysis of the density", "program": "our DFT code", "known_error": "In our tests on over 100 crystals, our DFT code's and VASP's mean charges of an element differed by 0.01 e in the median, and by about 0.3 e at most, in perchlorates, where our DFT code's match a calculation with all the electrons."}, "notes": ["A Bader charge is not an oxidation state: in a salt it's usually smaller, and in an alloy it also counts how the atoms share the space.", "Our own script averages the atoms' charges, and gives any maximum of the density on a bond between two like atoms of a non-metal or metalloid to those atoms.", "The values leave out spin–orbit coupling.", "The remaining notes are on the crystal's structure and ground state.", "In our tests on oxides, the gap in r²SCAN with a U missed measured ones by 0.5 eV on average, and was about as often too wide as too narrow.", "r²SCAN+U can choose the wrong magnetic order, or give one to a crystal that really has none."], "caution": "The crystal's structure or ground state is in some doubt; see the notes after the results.", "values": {"mean_charges_e": {"Ba": 1.7, "Cr": 1.89, "Sb": 3.04, "O": -1.28}, "mean_basin_volumes_Å3": {"Ba": 26.0, "Cr": 7.7, "Sb": 9.0, "O": 12.9}}, "structure": {"cell": {"a": 10.101, "c": 9.059}, "sites": [["Ba", "4e", 0, 0, 0.2191], ["Cr", "16i", 0.1506, 0.3322, 0.1654], ["Sb", "8h", 0.1643, 0.6482, 0], ["O", "8h", 0.1528, 0.1969, 0], ["O", "8h", 0.1608, 0.4562, 0], ["O", "16i", 0.0424, 0.6681, 0.1682], ["O", "16i", 0.1529, 0.2014, 0.3345]], "relaxed_in": "r²SCAN+U (U = 1 eV on Cr)", "starting_structure": "a guess, made by putting other elements into another crystal's structure, and relaxing or resizing it with learned potentials"}, "ground_state": {"method": "r²SCAN+U", "program": "our DFT code", "energy_above_hull_meV_per_atom": 0, "magnetic_order": "antiferromagnetic"}, "notes_on_the_results": {"notes": ["The remaining notes are on the crystal's structure and ground state.", "In rougher runs, whose k-points may differ, another magnetic order lies only 2.0 meV per Cr above the one that is given, and has a gap in r²SCAN+U that is about 0.4 eV narrower."]}, "run_times": {"this_property": ["Our DFT code, r²SCAN+U single point with Bader charges (76 atoms, 48 k-points, spin-polarised): 3.9 min on 16 vCPUs (AMD EPYC)."]}}